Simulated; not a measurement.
{"material": "amorphous Sr₀.₇Si₀.₃O₁.₃ on 4H-SiC", "family": "amorphous insulators on GaN and silicon carbide", "design": {"channel": "4H-SiC", "host": "Sr", "guest": "Si", "share": 0.3, "nitrogen": 0}, "what": "one periodic stack of amorphous Sr₀.₇Si₀.₃O₁.₃ and 4H-SiC(0001), with two interfaces", "formula": "Sr30C120H24O68Si133", "method": "Quenched from the melt with the learned potential PET-MAD, and partly relaxed in r²SCAN with the channel's inner planes held. The barriers use this stack's line-up, HSE06 edges for the channel, and dielectric-dependent PBE0 edges for the vibrating glass. The channel is two mirrored halves, whose backs are capped with hydrogen and face each other across a gap.", "check_against_measurements": {"summary": "Barriers for holes were compared with 18 photoemission values from three groups, mostly of simple oxides on GaN. A change of insulator within one group's values was 0.63 eV off, against 1.03 eV for predicting no change, but among the metal oxides alone it was hardly better than predicting no change. Barriers for electrons failed the same check (1.6 eV off, no better than no change), and oxynitrides, the interface's own dipole and the other properties are unchecked.", "properties": {"barrier for holes": {"bar": "missed, with an error in a change of 0.63 eV, where 0.5 was allowed and predicting no change gives 1.03", "least_change_taken_as_resolved": "0.65 eV"}}, "failed": {"barrier for electrons": "an error in a change of 1.63 eV, against a bar of 0.50 and 1.60 for predicting no change"}}, "known_limit": "Against 12 measured cases on GaN and SiC, ten of this method's conduction edges were within about 0.8 eV, as often high as low. MgO's was about 3 eV too low, and that of an oxide of Al and Ti 1.5 eV too high. So a change in the barrier for electrons between insulators was no better than predicting none.", "caveats": ["By our own rule, a cell is partly crystallised if its cations' strongest Bragg peak is over half a perfect crystal's. Glassy ones have 0.15 to 0.4 of it, and some lie between.", "The hybrid's gaps of these glasses can miss those of real films by about 2 eV either way. Silica's is 9.9 eV against a measured 8.9 (Afanas'ev and Stesmans, 2000), and MgO's barriers on GaN are 2.3 eV for holes and 0.1 for electrons, against a measured 1.2 and 2.8 (Supardan and colleagues, 2019)."], "quench_ps": 13.8, "partly_crystallised": false, "strongest_bragg_peak_of_the_cations": 0.226, "barriers_ev": {"electrons": -0.697, "holes": 3.323}, "r2scan_gap_at_one_k_point_ev": 1.185, "largest_force_left_ev_angstrom": 0.099, "structure_from_learned_potential": {"lattice_angstrom": [[9.228, 5.328, 0.0], [-9.228, 5.328, 0.0], [0.0, 0.0, 48.45]], "sites_fractional": [["Si", 0.9987, 0.4959, 0.5674], ["Si", 0.1713, 0.8302, 0.568], ["Si", 0.9982, 0.0016, 0.5674], ["Si", 0.1659, 0.3345, 0.5676], ["Si", 0.3358, 0.6654, 0.5625], ["Si", 0.3294, 0.1653, 0.5675], ["Si", 0.5035, 0.503, 0.5677], ["Si", 0.6699, 0.8362, 0.5628], ["Si", 0.4996, 0.9993, 0.5622], ["Si", 0.6605, 0.3302, 0.5671], ["Si", 0.8388, 0.6679, 0.5681], ["Si", 0.8271, 0.167, 0.5663], ["C", 0.1661, 0.6636, 0.553], ["C", 0.3318, 0.9993, 0.553], ["C", 0.1649, 0.1672, 0.5538], ["C", 0.3345, 0.498, 0.553], ["C", 0.5013, 0.8331, 0.5502], ["C", 0.4968, 0.3334, 0.5537], ["C", 0.671, 0.668, 0.5534], ["C", 0.8343, 0.0028, 0.5524], ["C", 0.6638, 0.1675, 0.5519], ["C", 0.832, 0.4983, 0.5542], ["C", 0.0039, 0.8347, 0.5545], ["C", 0.9986, 0.3316, 0.5534], ["Si", 0.1657, 0.6659, 0.5139], ["Si", 0.3322, 0.0001, 0.5139], ["Si", 0.1663, 0.1669, 0.5146], ["Si", 0.3332, 0.4986, 0.5139], ["Si", 0.5003, 0.8333, 0.5123], ["Si", 0.4992, 0.3333, 0.5145], ["Si", 0.6677, 0.6663, 0.5141], ["Si", 0.8343, 0.001, 0.5137], ["Si", 0.6665, 0.1676, 0.5134], ["Si", 0.833, 0.4997, 0.5147], ["Si", 0.0008, 0.8336, 0.5148], ["Si", 0.9999, 0.3331, 0.5144], ["C", 0.1667, 0.5, 0.5008], ["C", 0.3333, 0.8333, 0.5008], ["C", 0.1667, 1.0, 0.5008], ["C", 0.3333, 0.3333, 0.5008], ["C", 0.5, 0.6667, 0.5008], ["C", 0.5, 0.1667, 0.5008], ["C", 0.6667, 0.5, 0.5008], ["C", 0.8333, 0.8333, 0.5008], ["C", 0.6667, 1.0, 0.5008], ["C", 0.8333, 0.3333, 0.5008], ["C", 0.0, 0.6667, 0.5008], ["C", 0.0, 0.1667, 0.5008], ["Si", 0.1667, 0.5, 0.4617], ["Si", 0.3333, 0.8333, 0.4617], ["Si", 0.1667, 1.0, 0.4617], ["Si", 0.3333, 0.3333, 0.4617], ["Si", 0.5, 0.6667, 0.4617], ["Si", 0.5, 0.1667, 0.4617], ["Si", 0.6667, 0.5, 0.4617], ["Si", 0.8333, 0.8333, 0.4617], ["Si", 0.6667, 1.0, 0.4617], ["Si", 0.8333, 0.3333, 0.4617], ["Si", 0.0, 0.6667, 0.4617], ["Si", 0.0, 0.1667, 0.4617], ["C", 0.1667, 0.6667, 0.4487], ["C", 0.3333, 0.0, 0.4487], ["C", 0.1667, 0.1667, 0.4487], ["C", 0.3333, 0.5, 0.4487], ["C", 0.5, 0.8333, 0.4487], ["C", 0.5, 0.3333, 0.4487], ["C", 0.6667, 0.6667, 0.4487], ["C", 0.8333, 0.0, 0.4487], ["C", 0.6667, 0.1667, 0.4487], ["C", 0.8333, 0.5, 0.4487], ["C", 0.0, 0.8333, 0.4487], ["C", 0.0, 0.3333, 0.4487], ["Si", 0.1667, 0.6667, 0.4097], ["Si", 0.3333, 0.0, 0.4097], ["Si", 0.1667, 0.1667, 0.4097], ["Si", 0.3333, 0.5, 0.4097], ["Si", 0.5, 0.8333, 0.4097], ["Si", 0.5, 0.3333, 0.4097], ["Si", 0.6667, 0.6667, 0.4097], ["Si", 0.8333, 0.0, 0.4097], ["Si", 0.6667, 0.1667, 0.4097], ["Si", 0.8333, 0.5, 0.4097], ["Si", 0.0, 0.8333, 0.4097], ["Si", 0.0, 0.3333, 0.4097], ["C", 1.0, 0.5, 0.3968], ["C", 0.1667, 0.8333, 0.3968], ["C", 0.0, 0.0, 0.3968], ["C", 0.1667, 0.3333, 0.3968], ["C", 0.3333, 0.6667, 0.3968], ["C", 0.3333, 0.1667, 0.3968], ["C", 0.5, 0.5, 0.3968], ["C", 0.6667, 0.8333, 0.3968], ["C", 0.5, 1.0, 0.3968], ["C", 0.6667, 0.3333, 0.3968], ["C", 0.8333, 0.6667, 0.3968], ["C", 0.8333, 0.1667, 0.3968], ["Si", 1.0, 0.5, 0.3577], ["Si", 0.1667, 0.8333, 0.3577], ["Si", 0.0, 0.0, 0.3577], ["Si", 0.1667, 0.3333, 0.3577], ["Si", 0.3333, 0.6667, 0.3577], ["Si", 0.3333, 0.1667, 0.3577], ["Si", 0.5, 0.5, 0.3577], ["Si", 0.6667, 0.8333, 0.3577], ["Si", 0.5, 1.0, 0.3577], ["Si", 0.6667, 0.3333, 0.3577], ["Si", 0.8333, 0.6667, 0.3577], ["Si", 0.8333, 0.1667, 0.3577], ["C", 0.1667, 0.6667, 0.3447], ["C", 0.3333, 0.0, 0.3447], ["C", 0.1667, 0.1667, 0.3447], ["C", 0.3333, 0.5, 0.3447], ["C", 0.5, 0.8333, 0.3447], ["C", 0.5, 0.3333, 0.3447], ["C", 0.6667, 0.6667, 0.3447], ["C", 0.8333, 0.0, 0.3447], ["C", 0.6667, 0.1667, 0.3447], ["C", 0.8333, 0.5, 0.3447], ["C", 0.0, 0.8333, 0.3447], ["C", 0.0, 0.3333, 0.3447], ["H", 0.1667, 0.6667, 0.3226], ["H", 0.3333, 0.0, 0.3226], ["H", 0.1667, 0.1667, 0.3226], ["H", 0.3333, 0.5, 0.3226], ["H", 0.5, 0.8333, 0.3226], ["H", 0.5, 0.3333, 0.3226], ["H", 0.6667, 0.6667, 0.3226], ["H", 0.8333, 0.0, 0.3226], ["H", 0.6667, 0.1667, 0.3226], ["H", 0.8333, 0.5, 0.3226], ["H", 0.0, 0.8333, 0.3226], ["H", 0.0, 0.3333, 0.3226], ["Si", 0.0033, 0.505, 0.0017], ["Si", 0.1664, 0.8358, 0.0021], ["Si", 0.0058, 0.0009, 0.9996], ["Si", 0.1646, 0.3356, 0.999], ["Si", 0.3335, 0.6722, 0.0006], ["Si", 0.3369, 0.1732, 0.0004], ["Si", 0.5028, 0.5037, 0.0016], ["Si", 0.667, 0.8356, 0.9985], ["Si", 0.4974, 0.001, 0.9984], ["Si", 0.6671, 0.3344, 0.0016], ["Si", 0.8336, 0.6707, 0.9984], ["Si", 0.8299, 0.1666, 0.9982], ["C", 0.1689, 0.67, 0.0147], ["C", 0.3328, 0.0046, 0.0128], ["C", 0.1701, 0.1724, 0.0125], ["C", 0.3332, 0.5031, 0.012], ["C", 0.5003, 0.8359, 0.0125], ["C", 0.5016, 0.3365, 0.0141], ["C", 0.6675, 0.6697, 0.0129], ["C", 0.8358, 0.002, 0.0119], ["C", 0.665, 0.167, 0.0128], ["C", 0.8342, 0.5022, 0.0127], ["C", 0.9995, 0.8332, 0.0136], ["C", 0.999, 0.3346, 0.0123], ["Si", 0.1673, 0.6673, 0.0528], ["Si", 0.3334, 0.0012, 0.0519], ["Si", 0.1671, 0.1677, 0.0517], ["Si", 0.3332, 0.5006, 0.0518], ["Si", 0.5003, 0.834, 0.0515], ["Si", 0.5002, 0.3335, 0.0526], ["Si", 0.6673, 0.6678, 0.0518], ["Si", 0.8335, 0.0002, 0.0511], ["Si", 0.6665, 0.1662, 0.0517], ["Si", 0.8335, 0.5005, 0.0519], ["Si", 0.9993, 0.8331, 0.0521], ["Si", 0.9994, 0.3328, 0.0516], ["C", 0.1667, 0.5, 0.0648], ["C", 0.3333, 0.8333, 0.0648], ["C", 0.1667, 1.0, 0.0648], ["C", 0.3333, 0.3333, 0.0648], ["C", 0.5, 0.6667, 0.0648], ["C", 0.5, 0.1667, 0.0648], ["C", 0.6667, 0.5, 0.0648], ["C", 0.8333, 0.8333, 0.0648], ["C", 0.6667, 1.0, 0.0648], ["C", 0.8333, 0.3333, 0.0648], ["C", 0.0, 0.6667, 0.0648], ["C", 0.0, 0.1667, 0.0648], ["Si", 0.1667, 0.5, 0.1039], ["Si", 0.3333, 0.8333, 0.1039], ["Si", 0.1667, 1.0, 0.1039], ["Si", 0.3333, 0.3333, 0.1039], ["Si", 0.5, 0.6667, 0.1039], ["Si", 0.5, 0.1667, 0.1039], ["Si", 0.6667, 0.5, 0.1039], ["Si", 0.8333, 0.8333, 0.1039], ["Si", 0.6667, 1.0, 0.1039], ["Si", 0.8333, 0.3333, 0.1039], ["Si", 0.0, 0.6667, 0.1039], ["Si", 0.0, 0.1667, 0.1039], ["C", 0.1667, 0.6667, 0.117], ["C", 0.3333, 0.0, 0.117], ["C", 0.1667, 0.1667, 0.117], ["C", 0.3333, 0.5, 0.117], ["C", 0.5, 0.8333, 0.117], ["C", 0.5, 0.3333, 0.117], ["C", 0.6667, 0.6667, 0.117], ["C", 0.8333, 0.0, 0.117], ["C", 0.6667, 0.1667, 0.117], ["C", 0.8333, 0.5, 0.117], ["C", 0.0, 0.8333, 0.117], ["C", 0.0, 0.3333, 0.117], ["Si", 0.1667, 0.6667, 0.1559], ["Si", 0.3333, 0.0, 0.1559], ["Si", 0.1667, 0.1667, 0.1559], ["Si", 0.3333, 0.5, 0.1559], ["Si", 0.5, 0.8333, 0.1559], ["Si", 0.5, 0.3333, 0.1559], ["Si", 0.6667, 0.6667, 0.1559], ["Si", 0.8333, 0.0, 0.1559], ["Si", 0.6667, 0.1667, 0.1559], ["Si", 0.8333, 0.5, 0.1559], ["Si", 0.0, 0.8333, 0.1559], ["Si", 0.0, 0.3333, 0.1559], ["C", 1.0, 0.5, 0.1688], ["C", 0.1667, 0.8333, 0.1688], ["C", 0.0, 0.0, 0.1688], ["C", 0.1667, 0.3333, 0.1688], ["C", 0.3333, 0.6667, 0.1688], ["C", 0.3333, 0.1667, 0.1688], ["C", 0.5, 0.5, 0.1688], ["C", 0.6667, 0.8333, 0.1688], ["C", 0.5, 1.0, 0.1688], ["C", 0.6667, 0.3333, 0.1688], ["C", 0.8333, 0.6667, 0.1688], ["C", 0.8333, 0.1667, 0.1688], ["Si", 1.0, 0.5, 0.2079], ["Si", 0.1667, 0.8333, 0.2079], ["Si", 0.0, 0.0, 0.2079], ["Si", 0.1667, 0.3333, 0.2079], ["Si", 0.3333, 0.6667, 0.2079], ["Si", 0.3333, 0.1667, 0.2079], ["Si", 0.5, 0.5, 0.2079], ["Si", 0.6667, 0.8333, 0.2079], ["Si", 0.5, 1.0, 0.2079], ["Si", 0.6667, 0.3333, 0.2079], ["Si", 0.8333, 0.6667, 0.2079], ["Si", 0.8333, 0.1667, 0.2079], ["C", 0.1667, 0.6667, 0.2209], ["C", 0.3333, 0.0, 0.2209], ["C", 0.1667, 0.1667, 0.2209], ["C", 0.3333, 0.5, 0.2209], ["C", 0.5, 0.8333, 0.2209], ["C", 0.5, 0.3333, 0.2209], ["C", 0.6667, 0.6667, 0.2209], ["C", 0.8333, 0.0, 0.2209], ["C", 0.6667, 0.1667, 0.2209], ["C", 0.8333, 0.5, 0.2209], ["C", 0.0, 0.8333, 0.2209], ["C", 0.0, 0.3333, 0.2209], ["H", 0.1667, 0.6667, 0.243], ["H", 0.3333, 0.0, 0.243], ["H", 0.1667, 0.1667, 0.243], ["H", 0.3333, 0.5, 0.243], ["H", 0.5, 0.8333, 0.243], ["H", 0.5, 0.3333, 0.243], ["H", 0.6667, 0.6667, 0.243], ["H", 0.8333, 0.0, 0.243], ["H", 0.6667, 0.1667, 0.243], ["H", 0.8333, 0.5, 0.243], ["H", 0.0, 0.8333, 0.243], ["H", 0.0, 0.3333, 0.243], ["Sr", 0.3546, 0.7865, 0.7458], ["Sr", 0.6535, 0.4276, 0.8661], ["O", 0.6445, 0.3158, 0.6005], ["O", 0.3644, 0.2017, 0.9655], ["O", 0.2414, 0.9202, 0.8537], ["O", 0.8214, 0.9085, 0.791], ["O", 0.0123, 0.8957, 0.8851], ["O", 0.367, 0.687, 0.5966], ["Sr", 0.3464, 0.3505, 0.6327], ["O", 0.6908, 0.0989, 0.7234], ["O", 0.0606, 0.0319, 0.8366], ["Si", 0.9029, 0.2883, 0.8941], ["O", 0.9139, 0.4661, 0.7787], ["Sr", 0.4461, 0.5071, 0.7023], ["O", 0.6496, 0.3389, 0.9669], ["O", 0.5383, 0.8315, 0.7851], ["Sr", 0.1927, 0.0026, 0.9308], ["O", 0.1565, 0.5273, 0.746], ["O", 0.4728, 0.5066, 0.8515], ["Sr", 0.4018, 0.1078, 0.6995], ["O", 0.5019, 0.4859, 0.9671], ["Sr", 0.4968, 0.6595, 0.9322], ["Sr", 0.0916, 0.9183, 0.6319], ["Sr", 0.9604, 0.707, 0.7995], ["O", 0.546, 0.3714, 0.9212], ["O", 0.1005, 0.3957, 0.7969], ["O", 0.4834, 0.9975, 0.9658], ["Si", 0.7503, 0.211, 0.6963], ["O", 0.1877, 0.8216, 0.6013], ["O", 0.8887, 0.2071, 0.6827], ["Si", 0.1411, 0.3375, 0.9319], ["O", 0.8317, 0.6693, 0.9656], ["O", 0.0212, 0.6265, 0.6651], ["O", 0.7973, 0.3573, 0.8942], ["O", 0.7128, 0.0398, 0.8218], ["O", 0.7969, 0.3729, 0.7074], ["O", 0.1619, 0.3423, 0.9653], ["O", 0.9851, 0.0045, 0.601], ["Sr", 0.854, 0.5212, 0.9338], ["Sr", 0.0684, 0.1434, 0.7903], ["Si", 0.3833, 0.0646, 0.8726], ["O", 0.2051, 0.9094, 0.7233], ["O", 0.1339, 0.6833, 0.9219], ["Sr", 0.8754, 0.6834, 0.6933], ["O", 0.8045, 0.1634, 0.5991], ["Si", 0.6783, 0.8911, 0.8058], ["O", 0.531, 0.7509, 0.7187], ["O", 0.3206, 0.1553, 0.6011], ["O", 0.8467, 0.6711, 0.6021], ["O", 0.2769, 0.4698, 0.9165], ["Si", 0.0875, 0.516, 0.7767], ["Sr", 0.8214, 0.9561, 0.8637], ["O", 0.4358, 0.2574, 0.7396], ["Sr", 0.1924, 0.6248, 0.6318], ["Sr", 0.6209, 0.1329, 0.9296], ["O", 0.635, 0.552, 0.6718], ["Si", 0.1009, 0.9386, 0.7436], ["O", 0.2743, 0.1244, 0.6627], ["Sr", 0.6952, 0.2971, 0.753], ["O", 0.4894, 0.1565, 0.7845], ["O", 0.3329, 0.3001, 0.7876], ["Sr", 0.9649, 0.1806, 0.6286], ["O", 0.6297, 0.7647, 0.8306], ["O", 0.0446, 0.0528, 0.7356], ["Si", 0.5097, 0.3489, 0.9532], ["O", 0.8896, 0.5544, 0.8409], ["Sr", 0.0801, 0.1375, 0.6887], ["O", 0.4986, 0.974, 0.5966], ["Sr", 0.7621, 0.8973, 0.743], ["O", 0.0021, 0.4937, 0.601], ["O", 0.028, 0.5344, 0.9679], ["O", 0.8056, 0.113, 0.8971], ["Sr", 0.1263, 0.6453, 0.8711], ["O", 0.5138, 0.5176, 0.601], ["Si", 0.5049, 0.8351, 0.6085], ["O", 0.9984, 0.3528, 0.9228], ["O", 0.6018, 0.7443, 0.8846], ["O", 0.2718, 0.1327, 0.8756], ["O", 0.0096, 0.3416, 0.8671], ["O", 0.2113, 0.028, 0.7711], ["Sr", 0.6535, 0.912, 0.6798], ["O", 0.3636, 0.6788, 0.8506], ["Sr", 0.24, 0.3412, 0.8743], ["Sr", 0.8641, 0.0055, 0.9381], ["O", 0.4941, 0.8241, 0.6413], ["O", 0.9533, 0.7881, 0.7509], ["O", 0.1866, 0.6806, 0.7901], ["O", 0.4006, 0.0116, 0.902], ["O", 0.6529, 0.8442, 0.5973], ["Sr", 0.6937, 0.7058, 0.6315], ["O", 0.1145, 0.1874, 0.9186], ["O", 0.1693, 0.3434, 0.6014], ["O", 0.0321, 0.0011, 0.9672], ["O", 0.1709, 0.8206, 0.968], ["O", 0.2266, 0.4106, 0.6745], ["Sr", 0.821, 0.4741, 0.631], ["O", 0.3109, 0.6719, 0.9657], ["O", 0.6175, 0.1435, 0.6739], ["O", 0.6597, 0.8283, 0.9654], ["O", 0.8822, 0.9013, 0.6697], ["Si", 0.3723, 0.1934, 0.7704], ["Sr", 0.37, 0.5385, 0.8028], ["Sr", 0.4363, 0.9624, 0.8159], ["O", 0.5181, 0.1578, 0.8531], ["Si", 0.127, 0.9855, 0.8615], ["O", 0.8186, 0.1648, 0.9653], ["Sr", 0.0626, 0.4729, 0.6974], ["Si", 0.5111, 0.6739, 0.8567], ["Sr", 0.4862, 0.1252, 0.6296], ["Sr", 0.87, 0.3307, 0.8254], ["Si", 0.169, 0.6793, 0.9537]]}, "structure_after_r2scan": {"lattice_angstrom": [[9.228, 5.328, 0.0], [-9.228, 5.328, 0.0], [0.0, 0.0, 48.45]], "sites_fractional": [["Si", 0.9983, 0.4945, 0.5667], ["Si", 0.1711, 0.83, 0.5674], ["Si", 0.998, 0.0017, 0.567], ["Si", 0.1664, 0.3341, 0.5668], ["Si", 0.3353, 0.6645, 0.5621], ["Si", 0.3291, 0.1642, 0.5669], ["Si", 0.5017, 0.5007, 0.5669], ["Si", 0.6693, 0.8348, 0.5627], ["Si", 0.4996, 0.9982, 0.562], ["Si", 0.6584, 0.3276, 0.5666], ["Si", 0.8378, 0.667, 0.5679], ["Si", 0.8266, 0.166, 0.5658], ["C", 0.1657, 0.6631, 0.5529], ["C", 0.3321, 0.9986, 0.5529], ["C", 0.1648, 0.1664, 0.5535], ["C", 0.3343, 0.4978, 0.5526], ["C", 0.5013, 0.8323, 0.5503], ["C", 0.4961, 0.3321, 0.5533], ["C", 0.6703, 0.6669, 0.5535], ["C", 0.8334, 0.0015, 0.5524], ["C", 0.6634, 0.1663, 0.5517], ["C", 0.831, 0.4971, 0.5543], ["C", 0.0033, 0.8341, 0.5546], ["C", 0.9984, 0.3305, 0.5531], ["Si", 0.1657, 0.6657, 0.5138], ["Si", 0.3324, 0.0, 0.5138], ["Si", 0.1662, 0.1667, 0.5143], ["Si", 0.3332, 0.4985, 0.5136], ["Si", 0.5004, 0.8332, 0.5122], ["Si", 0.499, 0.3331, 0.5143], ["Si", 0.6677, 0.6662, 0.514], ["Si", 0.8341, 0.0007, 0.5136], ["Si", 0.6663, 0.1673, 0.5132], ["Si", 0.8327, 0.4994, 0.5146], ["Si", 0.0008, 0.8335, 0.5147], ["Si", 0.9998, 0.3327, 0.5141], ["C", 0.1667, 0.5, 0.5008], ["C", 0.3333, 0.8333, 0.5008], ["C", 0.1667, 1.0, 0.5008], ["C", 0.3333, 0.3333, 0.5008], ["C", 0.5, 0.6667, 0.5008], ["C", 0.5, 0.1667, 0.5008], ["C", 0.6667, 0.5, 0.5008], ["C", 0.8333, 0.8333, 0.5008], ["C", 0.6667, 1.0, 0.5008], ["C", 0.8333, 0.3333, 0.5008], ["C", 0.0, 0.6667, 0.5008], ["C", 0.0, 0.1667, 0.5008], ["Si", 0.1667, 0.5, 0.4617], ["Si", 0.3333, 0.8333, 0.4617], ["Si", 0.1667, 1.0, 0.4617], ["Si", 0.3333, 0.3333, 0.4617], ["Si", 0.5, 0.6667, 0.4617], ["Si", 0.5, 0.1667, 0.4617], ["Si", 0.6667, 0.5, 0.4617], ["Si", 0.8333, 0.8333, 0.4617], ["Si", 0.6667, 1.0, 0.4617], ["Si", 0.8333, 0.3333, 0.4617], ["Si", 0.0, 0.6667, 0.4617], ["Si", 0.0, 0.1667, 0.4617], ["C", 0.1667, 0.6667, 0.4487], ["C", 0.3333, 0.0, 0.4487], ["C", 0.1667, 0.1667, 0.4487], ["C", 0.3333, 0.5, 0.4487], ["C", 0.5, 0.8333, 0.4487], ["C", 0.5, 0.3333, 0.4487], ["C", 0.6667, 0.6667, 0.4487], ["C", 0.8333, 0.0, 0.4487], ["C", 0.6667, 0.1667, 0.4487], ["C", 0.8333, 0.5, 0.4487], ["C", 0.0, 0.8333, 0.4487], ["C", 0.0, 0.3333, 0.4487], ["Si", 0.1667, 0.6667, 0.4097], ["Si", 0.3333, 0.0, 0.4097], ["Si", 0.1667, 0.1667, 0.4097], ["Si", 0.3333, 0.5, 0.4097], ["Si", 0.5, 0.8333, 0.4097], ["Si", 0.5, 0.3333, 0.4097], ["Si", 0.6667, 0.6667, 0.4097], ["Si", 0.8333, 0.0, 0.4097], ["Si", 0.6667, 0.1667, 0.4097], ["Si", 0.8333, 0.5, 0.4097], ["Si", 0.0, 0.8333, 0.4097], ["Si", 0.0, 0.3333, 0.4097], ["C", 1.0, 0.5, 0.3968], ["C", 0.1667, 0.8333, 0.3968], ["C", 0.0, 0.0, 0.3968], ["C", 0.1667, 0.3333, 0.3968], ["C", 0.3333, 0.6667, 0.3968], ["C", 0.3333, 0.1667, 0.3968], ["C", 0.5, 0.5, 0.3968], ["C", 0.6667, 0.8333, 0.3968], ["C", 0.5, 1.0, 0.3968], ["C", 0.6667, 0.3333, 0.3968], ["C", 0.8333, 0.6667, 0.3968], ["C", 0.8333, 0.1667, 0.3968], ["Si", 1.0, 0.5, 0.3577], ["Si", 0.1667, 0.8333, 0.3577], ["Si", 0.0, 0.0, 0.3577], ["Si", 0.1667, 0.3333, 0.3577], ["Si", 0.3333, 0.6667, 0.3577], ["Si", 0.3333, 0.1667, 0.3577], ["Si", 0.5, 0.5, 0.3577], ["Si", 0.6667, 0.8333, 0.3577], ["Si", 0.5, 1.0, 0.3577], ["Si", 0.6667, 0.3333, 0.3577], ["Si", 0.8333, 0.6667, 0.3577], ["Si", 0.8333, 0.1667, 0.3577], ["C", 0.1667, 0.6667, 0.3447], ["C", 0.3333, 0.0, 0.3447], ["C", 0.1667, 0.1667, 0.3447], ["C", 0.3333, 0.5, 0.3447], ["C", 0.5, 0.8333, 0.3447], ["C", 0.5, 0.3333, 0.3447], ["C", 0.6667, 0.6667, 0.3447], ["C", 0.8333, 0.0, 0.3447], ["C", 0.6667, 0.1667, 0.3447], ["C", 0.8333, 0.5, 0.3447], ["C", 0.0, 0.8333, 0.3447], ["C", 0.0, 0.3333, 0.3447], ["H", 0.1667, 0.6667, 0.3226], ["H", 0.3333, 0.0, 0.3226], ["H", 0.1667, 0.1667, 0.3226], ["H", 0.3333, 0.5, 0.3226], ["H", 0.5, 0.8333, 0.3226], ["H", 0.5, 0.3333, 0.3226], ["H", 0.6667, 0.6667, 0.3226], ["H", 0.8333, 0.0, 0.3226], ["H", 0.6667, 0.1667, 0.3226], ["H", 0.8333, 0.5, 0.3226], ["H", 0.0, 0.8333, 0.3226], ["H", 0.0, 0.3333, 0.3226], ["Si", 0.0024, 0.503, 0.0018], ["Si", 0.1655, 0.8342, 0.0021], ["Si", 0.0059, 0.9999, 0.9997], ["Si", 0.1643, 0.3342, 0.9991], ["Si", 0.333, 0.6705, 0.0008], ["Si", 0.3356, 0.1712, 0.0006], ["Si", 0.5021, 0.502, 0.0013], ["Si", 0.6655, 0.8337, 0.9984], ["Si", 0.4963, 0.9994, 0.9985], ["Si", 0.6665, 0.333, 0.0016], ["Si", 0.8331, 0.6696, 0.9981], ["Si", 0.8293, 0.1657, 0.9982], ["C", 0.1681, 0.6686, 0.0145], ["C", 0.3319, 0.003, 0.0128], ["C", 0.1693, 0.1714, 0.0125], ["C", 0.333, 0.5016, 0.0117], ["C", 0.4997, 0.8348, 0.0125], ["C", 0.5011, 0.3355, 0.0139], ["C", 0.6668, 0.6682, 0.0125], ["C", 0.8351, 0.0006, 0.0115], ["C", 0.6644, 0.1659, 0.0126], ["C", 0.8336, 0.5011, 0.0124], ["C", 0.9989, 0.8319, 0.0134], ["C", 0.9987, 0.3333, 0.0122], ["Si", 0.1671, 0.6671, 0.0528], ["Si", 0.3331, 0.0008, 0.0519], ["Si", 0.167, 0.1674, 0.0518], ["Si", 0.3333, 0.5004, 0.0517], ["Si", 0.5002, 0.8337, 0.0516], ["Si", 0.5001, 0.3334, 0.0525], ["Si", 0.6671, 0.6673, 0.0516], ["Si", 0.8335, 0.9999, 0.051], ["Si", 0.6662, 0.166, 0.0516], ["Si", 0.8333, 0.5003, 0.0518], ["Si", 0.9991, 0.8327, 0.052], ["Si", 0.9993, 0.3325, 0.0516], ["C", 0.1667, 0.5, 0.0648], ["C", 0.3333, 0.8333, 0.0648], ["C", 0.1667, 1.0, 0.0648], ["C", 0.3333, 0.3333, 0.0648], ["C", 0.5, 0.6667, 0.0648], ["C", 0.5, 0.1667, 0.0648], ["C", 0.6667, 0.5, 0.0648], ["C", 0.8333, 0.8333, 0.0648], ["C", 0.6667, 1.0, 0.0648], ["C", 0.8333, 0.3333, 0.0648], ["C", 0.0, 0.6667, 0.0648], ["C", 0.0, 0.1667, 0.0648], ["Si", 0.1667, 0.5, 0.1039], ["Si", 0.3333, 0.8333, 0.1039], ["Si", 0.1667, 1.0, 0.1039], ["Si", 0.3333, 0.3333, 0.1039], ["Si", 0.5, 0.6667, 0.1039], ["Si", 0.5, 0.1667, 0.1039], ["Si", 0.6667, 0.5, 0.1039], ["Si", 0.8333, 0.8333, 0.1039], ["Si", 0.6667, 1.0, 0.1039], ["Si", 0.8333, 0.3333, 0.1039], ["Si", 0.0, 0.6667, 0.1039], ["Si", 0.0, 0.1667, 0.1039], ["C", 0.1667, 0.6667, 0.117], ["C", 0.3333, 0.0, 0.117], ["C", 0.1667, 0.1667, 0.117], ["C", 0.3333, 0.5, 0.117], ["C", 0.5, 0.8333, 0.117], ["C", 0.5, 0.3333, 0.117], ["C", 0.6667, 0.6667, 0.117], ["C", 0.8333, 0.0, 0.117], ["C", 0.6667, 0.1667, 0.117], ["C", 0.8333, 0.5, 0.117], ["C", 0.0, 0.8333, 0.117], ["C", 0.0, 0.3333, 0.117], ["Si", 0.1667, 0.6667, 0.1559], ["Si", 0.3333, 0.0, 0.1559], ["Si", 0.1667, 0.1667, 0.1559], ["Si", 0.3333, 0.5, 0.1559], ["Si", 0.5, 0.8333, 0.1559], ["Si", 0.5, 0.3333, 0.1559], ["Si", 0.6667, 0.6667, 0.1559], ["Si", 0.8333, 0.0, 0.1559], ["Si", 0.6667, 0.1667, 0.1559], ["Si", 0.8333, 0.5, 0.1559], ["Si", 0.0, 0.8333, 0.1559], ["Si", 0.0, 0.3333, 0.1559], ["C", 1.0, 0.5, 0.1688], ["C", 0.1667, 0.8333, 0.1688], ["C", 0.0, 0.0, 0.1688], ["C", 0.1667, 0.3333, 0.1688], ["C", 0.3333, 0.6667, 0.1688], ["C", 0.3333, 0.1667, 0.1688], ["C", 0.5, 0.5, 0.1688], ["C", 0.6667, 0.8333, 0.1688], ["C", 0.5, 1.0, 0.1688], ["C", 0.6667, 0.3333, 0.1688], ["C", 0.8333, 0.6667, 0.1688], ["C", 0.8333, 0.1667, 0.1688], ["Si", 1.0, 0.5, 0.2079], ["Si", 0.1667, 0.8333, 0.2079], ["Si", 0.0, 0.0, 0.2079], ["Si", 0.1667, 0.3333, 0.2079], ["Si", 0.3333, 0.6667, 0.2079], ["Si", 0.3333, 0.1667, 0.2079], ["Si", 0.5, 0.5, 0.2079], ["Si", 0.6667, 0.8333, 0.2079], ["Si", 0.5, 1.0, 0.2079], ["Si", 0.6667, 0.3333, 0.2079], ["Si", 0.8333, 0.6667, 0.2079], ["Si", 0.8333, 0.1667, 0.2079], ["C", 0.1667, 0.6667, 0.2209], ["C", 0.3333, 0.0, 0.2209], ["C", 0.1667, 0.1667, 0.2209], ["C", 0.3333, 0.5, 0.2209], ["C", 0.5, 0.8333, 0.2209], ["C", 0.5, 0.3333, 0.2209], ["C", 0.6667, 0.6667, 0.2209], ["C", 0.8333, 0.0, 0.2209], ["C", 0.6667, 0.1667, 0.2209], ["C", 0.8333, 0.5, 0.2209], ["C", 0.0, 0.8333, 0.2209], ["C", 0.0, 0.3333, 0.2209], ["H", 0.1667, 0.6667, 0.243], ["H", 0.3333, 0.0, 0.243], ["H", 0.1667, 0.1667, 0.243], ["H", 0.3333, 0.5, 0.243], ["H", 0.5, 0.8333, 0.243], ["H", 0.5, 0.3333, 0.243], ["H", 0.6667, 0.6667, 0.243], ["H", 0.8333, 0.0, 0.243], ["H", 0.6667, 0.1667, 0.243], ["H", 0.8333, 0.5, 0.243], ["H", 0.0, 0.8333, 0.243], ["H", 0.0, 0.3333, 0.243], ["Sr", 0.3543, 0.7666, 0.7462], ["Sr", 0.6473, 0.4133, 0.8666], ["O", 0.6383, 0.3096, 0.6], ["O", 0.3622, 0.1981, 0.9654], ["O", 0.2362, 0.9046, 0.8545], ["O", 0.8196, 0.9047, 0.7899], ["O", 0.0055, 0.8817, 0.8856], ["O", 0.3669, 0.6853, 0.5963], ["Sr", 0.3432, 0.3437, 0.6317], ["O", 0.7078, 0.0886, 0.7225], ["O", 0.0625, 0.0237, 0.8378], ["Si", 0.9019, 0.2797, 0.8944], ["O", 0.9121, 0.449, 0.7784], ["Sr", 0.4419, 0.4842, 0.7026], ["O", 0.6481, 0.3368, 0.9665], ["O", 0.533, 0.8155, 0.7859], ["Sr", 0.1944, 0.9991, 0.9321], ["O", 0.1522, 0.5078, 0.7455], ["O", 0.4691, 0.4963, 0.8512], ["Sr", 0.3925, 0.0959, 0.6992], ["O", 0.5005, 0.483, 0.9663], ["Sr", 0.4914, 0.6602, 0.9327], ["Sr", 0.0765, 0.9038, 0.6307], ["Sr", 0.9649, 0.6887, 0.8002], ["O", 0.5371, 0.3553, 0.9207], ["O", 0.0975, 0.3761, 0.7963], ["O", 0.4806, 0.9943, 0.9658], ["Si", 0.7488, 0.1997, 0.6954], ["O", 0.1872, 0.8213, 0.601], ["O", 0.8858, 0.2045, 0.6792], ["Si", 0.141, 0.3335, 0.932], ["O", 0.8317, 0.6679, 0.965], ["O", 0.0147, 0.6139, 0.6647], ["O", 0.799, 0.3517, 0.8938], ["O", 0.7071, 0.027, 0.8218], ["O", 0.7919, 0.3602, 0.707], ["O", 0.1623, 0.3395, 0.9651], ["O", 0.9854, 0.0063, 0.6006], ["Sr", 0.8535, 0.5156, 0.9345], ["Sr", 0.0713, 0.1282, 0.7915], ["Si", 0.3801, 0.0468, 0.8736], ["O", 0.2151, 0.8923, 0.7253], ["O", 0.1344, 0.678, 0.922], ["Sr", 0.8579, 0.6544, 0.6928], ["O", 0.8043, 0.1638, 0.5987], ["Si", 0.6761, 0.8795, 0.8058], ["O", 0.5332, 0.7313, 0.7194], ["O", 0.3195, 0.1533, 0.6005], ["O", 0.8459, 0.6704, 0.6021], ["O", 0.2743, 0.4652, 0.9156], ["Si", 0.0845, 0.496, 0.7763], ["Sr", 0.8193, 0.9469, 0.8647], ["O", 0.4389, 0.2452, 0.7403], ["Sr", 0.1893, 0.6278, 0.6301], ["Sr", 0.6204, 0.1307, 0.9307], ["O", 0.6226, 0.5246, 0.6698], ["Si", 0.1083, 0.9239, 0.7443], ["O", 0.2621, 0.1078, 0.6623], ["Sr", 0.6964, 0.2776, 0.7529], ["O", 0.4936, 0.1457, 0.7852], ["O", 0.337, 0.2904, 0.788], ["Sr", 0.9682, 0.1856, 0.6272], ["O", 0.6347, 0.7539, 0.8305], ["O", 0.0548, 0.0371, 0.7343], ["Si", 0.5067, 0.3441, 0.9531], ["O", 0.885, 0.5356, 0.8406], ["Sr", 0.0685, 0.1203, 0.6877], ["O", 0.499, 0.9721, 0.5966], ["Sr", 0.771, 0.8856, 0.7417], ["O", 0.0014, 0.4909, 0.6004], ["O", 0.027, 0.5305, 0.9677], ["O", 0.8019, 0.1049, 0.8974], ["Sr", 0.128, 0.6275, 0.8726], ["O", 0.5096, 0.5116, 0.6004], ["Si", 0.5043, 0.8327, 0.6083], ["O", 0.9975, 0.3473, 0.9227], ["O", 0.6, 0.7358, 0.8845], ["O", 0.2694, 0.1158, 0.8772], ["O", 0.0091, 0.329, 0.8673], ["O", 0.2161, 0.0173, 0.7719], ["Sr", 0.6441, 0.8966, 0.6801], ["O", 0.3678, 0.6753, 0.8493], ["Sr", 0.2395, 0.3256, 0.8753], ["Sr", 0.8622, 0.0014, 0.9394], ["O", 0.4896, 0.8182, 0.6412], ["O", 0.9596, 0.7763, 0.7523], ["O", 0.1855, 0.6599, 0.7898], ["O", 0.401, 0.9929, 0.9024], ["O", 0.6524, 0.8408, 0.5976], ["Sr", 0.6821, 0.691, 0.6309], ["O", 0.1138, 0.1833, 0.9183], ["O", 0.1714, 0.3445, 0.6006], ["O", 0.0335, 0.0, 0.9671], ["O", 0.1687, 0.8168, 0.9679], ["O", 0.2238, 0.3927, 0.6756], ["Sr", 0.8174, 0.4649, 0.6292], ["O", 0.31, 0.6692, 0.9657], ["O", 0.6063, 0.1254, 0.6753], ["O", 0.6564, 0.8261, 0.9651], ["O", 0.8641, 0.8777, 0.6721], ["Si", 0.3765, 0.1827, 0.7713], ["Sr", 0.3654, 0.5278, 0.8034], ["Sr", 0.4341, 0.9494, 0.8168], ["O", 0.5118, 0.1422, 0.8535], ["Si", 0.124, 0.9716, 0.8628], ["O", 0.818, 0.1644, 0.965], ["Sr", 0.0613, 0.4615, 0.6965], ["Si", 0.5119, 0.6652, 0.8565], ["Sr", 0.479, 0.1189, 0.629], ["Sr", 0.8669, 0.3134, 0.826], ["Si", 0.1678, 0.6758, 0.954]]}, "definitions": "The barrier for holes is the channel's valence edge less the insulator's, and that for electrons is the insulator's conduction edge less the channel's. By our own rule, the glass's valence edge passes over one filled level for every 20 anions, which in oxides usually puts it 0.2 to 0.7 eV under the highest, and with nitrogen can put it further. Its conduction edge passes over up to as many empty levels that are spread over fewer than ten atoms.", "run_times": ["r²SCAN and HSE06 on the channel's crystal (8 atoms): 8 s on 16 vCPUs (Intel Xeon).", "melt, quench and vibrations of the glass with PET-MAD, 6 runs (106 atoms): 1,825 to 1,887 s each on 4 vCPUs (AMD EPYC).", "r²SCAN relaxation of the glass in the DFT code, 6 runs (106 atoms): 138 to 912 s each on 16 vCPUs (AMD EPYC, Intel Xeon).", "levels of the glass in the DFT code, once with HSE06 and twice with dielectric-dependent PBE0, 6 runs (106 atoms): 237 to 476 s each on 16 vCPUs (AMD EPYC, Intel Xeon).", "melt and quench of the insulator on the channel with PET-MAD, 10 runs (279 atoms): 825 to 1,529 s each on 16 vCPUs (AMD EPYC, Intel Xeon).", "r²SCAN relaxation of the stack in the DFT code, 10 runs (375 atoms): 237 to 574 s each on 16 vCPUs (Intel Xeon)."]}